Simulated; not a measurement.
{"formula": "SrLa2Ag2", "space_group": "Cmcm", "property": "electric field gradients and quadrupole couplings", "method": {"name": "r²SCAN", "program": "dft", "known_error": "In our tests on 74 crystals, 83 quadrupole couplings of various elements lay typically 10% from the measured ones, and within 25% four times in five, though small ones can be far off."}, "notes": ["The gradients are for atoms at rest. Vzz is the tensor's principal value of largest size. A coupling is the size of eQVzz/h, for the isotope's tabulated quadrupole moment Q (Stone, IAEA, INDC(NDS)-0833, 2021). A site's number counts its element's sites in the structure's order."], "caution": "Some of these results are doubtful; see the notes after them.", "values": {"sites": {"Sr": {"Vzz_1e21_V_per_m2": -1.85, "asymmetry": 0.88, "isotope": "87Sr", "quadrupole_coupling_size_MHz": 13.6, "highest_NQR_line_MHz": 2.12}, "La1": {"Vzz_1e21_V_per_m2": -13.4, "asymmetry": 0.7, "Vzz_axis": "along b", "isotope": "139La", "quadrupole_coupling_size_MHz": 66.7, "highest_NQR_line_MHz": 13.6}, "La2": {"Vzz_1e21_V_per_m2": 2.99, "asymmetry": 0.68, "Vzz_axis": "along a", "isotope": "139La", "quadrupole_coupling_size_MHz": 14.9, "highest_NQR_line_MHz": 3.03}, "Ag1": {"Vzz_1e21_V_per_m2": 1.85, "asymmetry": 0.94}, "Ag2": {"Vzz_1e21_V_per_m2": -2.72, "asymmetry": 0.21}}}, "structure": {"cell": {"a": 3.774, "b": 29.201, "c": 5.561}, "sites": [["Sr", "4c", 0, 0.1397, 0.25], ["La", "4c", 0, 0.7689, 0.25], ["La", "4c", 0, 0.9509, 0.25], ["Ag", "4c", 0, 0.3583, 0.25], ["Ag", "4c", 0, 0.5385, 0.25]], "relaxed_in": "r²SCAN", "starting_structure": "a calculated one from the Alexandria database"}, "ground_state": {"method": "r²SCAN", "program": "dft", "energy_above_hull_meV_per_atom": 45, "magnetic_order": "none"}, "notes_on_the_results": {"notes": ["At Sr, Ag1 and Ag2, a coarser mesh of k-points may change the gradient by up to a quarter, or by 0.04 × 10²¹ V/m² where it is small.", "Where the asymmetry is near 1, Vzz's sign and axis say little."]}, "run_times": {"this_property": ["r²SCAN single point with electric field gradients, 2 runs (10 atoms): 12 s (720 k-points) and 50 s (1,875 k-points) on 16 vCPUs (AMD EPYC)."]}}